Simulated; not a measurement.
{"formula": "YBi2WO8", "space_group": "Cmmm", "property": "Bader charges", "method": {"name": "r²SCAN, with Bader's analysis of the density", "program": "our DFT code", "known_error": "In our tests on over 100 crystals, our DFT code's and VASP's mean charges of an element differed by 0.01 e in the median, and by about 0.3 e at most, in perchlorates, where our DFT code's match a calculation with all the electrons."}, "notes": ["Sites are numbered by element in the order of the structure's list, and are given only where an element's atoms differ by 0.05 e or more.", "A Bader charge is not an oxidation state: in a salt it's usually smaller, and in an alloy it also counts how the atoms share the space.", "Our own script averages the atoms' charges, and gives any maximum of the density on a bond between two like atoms of a non-metal or metalloid to those atoms.", "Electrons between the atoms, as in an electride, count as an atom's unless the density has a maximum there.", "The values leave out spin–orbit coupling."], "values": {"mean_charges_e": {"Y": 2.29, "Bi": 2.14, "W": 3.13, "O": -1.21}, "charges_of_unlike_sites_e": {"O1": -1.26, "O2": -1.14, "O3": -1.23}, "mean_basin_volumes_Å3": {"Y": 13.1, "Bi": 16.5, "W": 8.8, "O": 15.0}}, "structure": {"cell": {"a": 7.175, "b": 7.209, "c": 6.746}, "sites": [["Y", "2a", 0, 0, 0], ["Bi", "4l", 0, 0.5, 0.2543], ["W", "2d", 0, 0, 0.5], ["O", "4i", 0, 0.3106, 0], ["O", "4j", 0, 0.2642, 0.5], ["O", "8o", 0.1793, 0, 0.2845]], "relaxed_in": "r²SCAN", "starting_structure": "a calculated one from the Alexandria database"}, "ground_state": {"method": "r²SCAN", "program": "our DFT code", "energy_above_hull_meV_per_atom": 144, "magnetic_order": "none"}, "notes_on_the_results": {"notes": ["The remaining notes are on the crystal's structure and ground state.", "The ground state's Fermi level lies about 0.4 eV below a gap of about 1.5 eV, with 1 hole between them for every 12 atoms."]}, "run_times": {"this_property": ["Our DFT code, r²SCAN single point with Bader charges (12 atoms, 500 k-points): 30 s on 4 vCPUs (AMD EPYC)."]}}